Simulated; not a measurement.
{"material": "amorphous Hf₈₃Si₁₇ oxide", "family": "amorphous high-κ oxides", "design": {"base": "Hf", "second": "Si", "second_percent": 17, "third": null, "third_percent": 0, "fourth": null, "fourth_percent": 0, "nitrogen": 0}, "nominal_atomic_percent": {"Hf": 27.67, "O": 66.67, "Si": 5.67}, "method": "One cell of this glass, which learned potentials quenched from the melt and DFT then relaxed. One cell's values scatter about the glass's. Springs kept the hot anions from pairing. So fast a quench leaves more disorder than a real glass has, and the composition may really crystallise or unmix. VASP then calculated the cells in r²SCAN+rVV10 at one k-point, without spin. A cell counts as relaxed if no force is over 0.15 eV/Å. A learned potential proposes how the ions follow a strain or a field, and directions in which it slides are pinned. That can leave one cell's modulus a fifth too high. The moduli are Voigt's averages, an upper bound. Neighbours are counted within 1.32 times the cation's usual distance to its three nearest anions, and their means are over the cations. The mean bond length averages each kind of bond's median. The formation energy is from the elements' crystals and molecules, whose runs had their own cutoff and k-meshes, with no correction. The electrons' responses are plain r²SCAN's. The spectrum is of independent electrons on a finer mesh, with the empty bands raised by HSE06's shift. Tauc's line is fitted where α is 30,000 to 200,000 per cm, and no gap is given where it ends well below the cells' lowest transitions. The index is at 633 nm, from ε∞ in a finite field, with that spectrum's dispersion.", "check_against_measurements": {"summary": "Against measurements on dense films and bulk glasses of oxides and oxynitrides, this method's mean error, and its root-mean-square error in a change, were: density 1% low and 5% (45 cases); Young's modulus 18% low and 21% (29 cases); index 1% high and 3% (34 cases); dielectric constant κ 3% low and 37% (76 cases); Tauc gap 13% low and 23% (31 cases, and 1 with no value). Over amorphous materials of all sorts, they were 1% high and 2% for 50 bond lengths, and 1% high and 13% for 53 coordination numbers. No formation energy or thermal conductivity was compared.", "properties": {"density": {"bar": "met", "least_change_taken_as_resolved": "12%"}, "Young's modulus": {"bar": "missed, with an error in a change of 21% (23% among films), against a bar of 11% and 64% for predicting no change", "least_change_taken_as_resolved": "26%"}, "refractive index": {"bar": "missed, with an error in a change of 4.1% among films, against a bar of 3.5% and 19% for predicting no change", "least_change_taken_as_resolved": "7%"}, "dielectric constant κ": {"bar": "missed, with an error in a change of 37% (45% among films), against a bar of 15% and 90% for predicting no change", "least_change_taken_as_resolved": "57%"}, "Tauc gap": {"bar": "missed, with an error in a change of 23%, against a bar of 9% and 39% for predicting no change", "least_change_taken_as_resolved": "26%"}, "mean bond length": {"bar": "missed, with an error in a change of 2.7% among films, against a bar of 2% and 22% for predicting no change", "least_change_taken_as_resolved": "4%"}, "mean coordination number": {"bar": "missed, with an error in a change of 13% (15% among films), against a bar of 10% and 69% for predicting no change", "least_change_taken_as_resolved": "17%"}}}, "atoms_in_the_cell": {"Hf": 28, "O": 66, "Si": 5}, "density_g_per_cm3": 8.538, "youngs_modulus_gpa": 159.91, "mean_coordination": 6.061, "mean_bond_length_angstrom": 2.06, "formation_energy_ev_per_atom": -3.616, "bulk_modulus_gpa": 152.114, "shear_modulus_gpa": 60.353, "failures": [], "structure_from_the_learned_potential": {"cubic_cell_side_angstrom": 10.663, "positions_angstrom": {"Hf": [[10.455, 5.635, 8.211], [4.308, 1.736, 7.809], [7.393, 8.27, 2.157], [6.078, 5.269, 2.502], [1.815, 2.174, 5.24], [7.877, 5.767, 10.604], [6.646, 0.248, 10.006], [5.308, 3.755, 10.199], [10.214, 1.614, 8.833], [9.313, 3.569, 3.406], [9.107, 9.126, 9.414], [2.867, 6.703, 0.166], [1.884, 6.863, 5.313], [9.113, 0.394, 1.715], [2.982, 4.777, 7.732], [8.222, 6.066, 5.037], [5.121, 6.931, 5.228], [6.27, 9.8, 6.778], [1.98, 1.266, 1.564], [9.317, 1.442, 5.676], [0.102, 6.367, 2.472], [2.964, 4.439, 2.574], [6.277, 1.978, 4.965], [0.725, 3.956, 0.018], [1.279, 10.103, 6.882], [3.35, 9.571, 9.151], [7.442, 3.908, 7.245], [4.103, 10.048, 4.356]], "O": [[6.482, 6.731, 1.17], [5.656, 8.955, 5.087], [5.61, 9.221, 2.528], [8.698, 0.826, 10.084], [8.709, 2.211, 7.552], [2.102, 10.336, 0.217], [6.971, 1.098, 1.321], [7.114, 4.35, 9.132], [8.975, 5.257, 6.912], [3.658, 3.255, 9.006], [1.644, 5.5, 1.285], [7.629, 9.279, 0.332], [1.883, 5.446, 9.371], [0.472, 1.437, 6.796], [0.274, 3.553, 8.661], [0.545, 8.211, 6.287], [5.852, 1.984, 9.269], [5.333, 0.902, 3.449], [9.972, 5.477, 4.223], [4.724, 2.374, 1.064], [3.317, 10.39, 2.431], [0.435, 1.918, 10.653], [10.292, 4.166, 1.827], [9.759, 5.186, 10.133], [2.634, 0.632, 8.232], [1.802, 5.586, 3.773], [4.326, 7.726, 9.461], [7.578, 9.863, 8.335], [8.666, 1.647, 3.315], [0.312, 7.886, 3.915], [8.722, 9.557, 2.862], [3.738, 8.009, 1.313], [1.248, 5.543, 6.803], [2.994, 3.053, 6.551], [6.032, 3.124, 3.18], [3.594, 6.043, 6.246], [1.224, 7.855, 1.466], [10.258, 9.567, 0.408], [8.01, 3.092, 5.292], [0.339, 0.785, 2.388], [5.651, 7.747, 7.195], [7.809, 4.86, 3.378], [4.798, 10.173, 0.15], [2.3, 3.162, 1.043], [5.133, 10.436, 8.357], [5.725, 2.901, 6.676], [6.689, 6.968, 3.785], [7.461, 0.479, 5.711], [4.806, 5.449, 8.652], [9.007, 6.874, 1.587], [6.982, 6.979, 9.267], [3.369, 8.088, 4.595], [4.466, 5.417, 3.68], [6.534, 5.475, 6.016], [1.784, 8.232, 9.777], [6.861, 4.247, 0.87], [2.635, 2.584, 3.453], [9.755, 7.418, 8.792], [10.187, 10.235, 5.325], [2.338, 0.217, 5.194], [4.222, 5.122, 0.935], [8.675, 7.988, 5.383], [4.865, 0.605, 5.959], [10.644, 2.788, 4.743], [2.807, 8.925, 7.356], [10.537, 10.239, 8.417]], "Si": [[5.504, 6.959, 8.633], [5.782, 1.857, 2.154], [4.368, 9.444, 1.539], [1.106, 9.03, 0.393], [10.116, 8.631, 5.082]]}}, "structure_relaxed_by_dft": {"cubic_cell_side_angstrom": 10.64, "positions_angstrom": {"Hf": [[10.444, 5.624, 8.188], [4.299, 1.734, 7.794], [7.371, 8.247, 2.169], [6.063, 5.262, 2.5], [1.802, 2.167, 5.232], [7.878, 5.749, 10.589], [6.623, 0.255, 9.977], [5.3, 3.757, 10.175], [10.203, 1.603, 8.813], [9.286, 3.552, 3.394], [9.078, 9.102, 9.399], [2.858, 6.685, 0.162], [1.875, 6.843, 5.294], [9.067, 0.373, 1.708], [2.983, 4.767, 7.702], [8.21, 6.044, 5.037], [5.112, 6.916, 5.22], [6.26, 9.783, 6.756], [1.972, 1.272, 1.562], [9.292, 1.442, 5.668], [0.108, 6.332, 2.458], [2.967, 4.417, 2.568], [6.263, 1.976, 4.951], [0.734, 3.947, 0.007], [1.275, 10.074, 6.863], [3.345, 9.555, 9.137], [7.424, 3.894, 7.237], [4.081, 10.016, 4.348]], "O": [[6.475, 6.72, 1.156], [5.641, 8.937, 5.072], [5.59, 9.202, 2.533], [8.692, 0.833, 10.07], [8.683, 2.203, 7.544], [2.103, 10.306, 0.22], [6.954, 1.101, 1.315], [7.1, 4.358, 9.121], [8.951, 5.24, 6.902], [3.647, 3.255, 8.987], [1.65, 5.474, 1.281], [7.627, 9.292, 0.367], [1.881, 5.434, 9.343], [0.474, 1.436, 6.786], [0.258, 3.556, 8.626], [0.546, 8.194, 6.244], [5.844, 1.993, 9.248], [5.32, 0.896, 3.445], [9.954, 5.448, 4.228], [4.7, 2.361, 1.057], [3.302, 10.379, 2.43], [0.472, 1.91, 10.609], [10.268, 4.155, 1.815], [9.76, 5.187, 10.116], [2.614, 0.634, 8.219], [1.797, 5.563, 3.756], [4.328, 7.72, 9.451], [7.555, 9.85, 8.326], [8.612, 1.637, 3.319], [0.293, 7.86, 3.879], [8.722, 9.516, 2.888], [3.723, 7.991, 1.315], [1.248, 5.515, 6.771], [3.001, 3.046, 6.525], [5.999, 3.129, 3.169], [3.584, 6.045, 6.24], [1.215, 7.813, 1.445], [10.232, 9.543, 0.409], [7.99, 3.099, 5.281], [0.313, 0.805, 2.371], [5.649, 7.732, 7.183], [7.789, 4.851, 3.376], [4.791, 10.152, 0.151], [2.305, 3.16, 1.035], [5.122, 10.426, 8.342], [5.715, 2.888, 6.671], [6.676, 6.956, 3.774], [7.445, 0.481, 5.701], [4.801, 5.444, 8.643], [8.983, 6.856, 1.589], [6.992, 6.987, 9.256], [3.353, 8.063, 4.568], [4.451, 5.408, 3.69], [6.51, 5.458, 6.005], [1.778, 8.208, 9.74], [6.857, 4.23, 0.877], [2.627, 2.558, 3.443], [9.743, 7.403, 8.774], [10.172, 10.224, 5.309], [2.326, 0.218, 5.184], [4.228, 5.106, 0.951], [8.65, 7.973, 5.381], [4.852, 0.603, 5.947], [10.614, 2.765, 4.723], [2.811, 8.902, 7.332], [10.507, 10.203, 8.396]], "Si": [[5.507, 6.954, 8.623], [5.758, 1.851, 2.149], [4.35, 9.427, 1.54], [1.103, 9.004, 0.386], [10.081, 8.625, 5.038]]}}, "run_times": ["melt and quench on the learned potential PET-MAD-S 1.6 (with VASP's single points, to correct its pressure), 6 runs (99 to 102 atoms): 6,690 to 7,030 s each on 4 vCPUs (AMD EPYC).", "r²SCAN+rVV10 relaxation in VASP, 6 runs (99 to 102 atoms): 261 to 486 s each on 16 vCPUs (AMD EPYC, Intel Xeon).", "r²SCAN response to a field in VASP, 4 runs (99 to 102 atoms): 1,370 to 1,808 s each on 16 vCPUs (AMD EPYC).", "r²SCAN+rVV10 force constants in VASP, 4 runs (99 to 102 atoms): 556 to 794 s each on 16 vCPUs (AMD EPYC, Intel Xeon).", "r²SCAN+rVV10 elastic constants in VASP, 6 runs (99 to 102 atoms): 834 to 1,689 s each on 16 vCPUs (AMD EPYC, Intel Xeon).", "HSE06 levels in VASP, 4 runs (99 to 102 atoms): 196 to 325 s each on 16 vCPUs (AMD EPYC, Intel Xeon).", "r²SCAN optical spectrum in VASP, 4 runs (99 to 102 atoms): 475 to 932 s each on 16 vCPUs (AMD EPYC, Intel Xeon)."]}